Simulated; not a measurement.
{"reaction": "Si(CF3)Cl3 → Si(CF3)Cl2 + Cl", "what": "Loss of Cl from trichloro(trifluoromethyl)silane as a radical, in the gas", "ligands": {"CF3": "trifluoromethyl"}, "about": "Each species is calculated as one uncharged molecule in vacuum, in its lowest form found, whatever its form in a real solid, liquid or vapour. Molecules are chosen to fill series, and some have never been made.", "series": ["Loss of Cl from M(CF3)Cl3 as a radical, in the gas", "Loss of X from Si(CF3)X3 as a radical, in the gas", "Loss of Cl from SiCl3Z as a radical, in the gas"], "method": {"program": "The DFT code, in Gaussian basis sets, with all electrons and scalar relativity (X2C).", "structures": "Shapes, conformers and spins were searched with the learned potential OrbMol-v2. The lowest few of each spin were then relaxed in PBE0-D3(BJ), which also gave the harmonic vibrations. That used x2c-TZVPPall on C and H, and the energies' basis on other atoms.", "energies": "Single points on those structures, each with a search for lower electronic states, in x2c-TZVPPall (quadruple zeta from K on) with added diffuse functions, and with no counterpoise correction. Open shells are unrestricted, and so is a singlet where that lowers it. Each species has the spin that is lowest in ωB97M-V, which is the main method. ωB97M(2) is a double hybrid.", "CCSD(T)": "On restricted Hartree–Fock orbitals, in x2c-TZVPPall, plus MP2's change on going to x2c-QZVPPall with added diffuse functions. Hf to Hg instead have cc-pwCVTZ-PP and cc-pwCVQZ-PP, with core potentials. The valence is correlated, with any shells just under it, and the rest is frozen. It isn't extrapolated to a complete basis.", "thermal_terms": "An ideal gas at 1 bar, of rigid rotors with PBE0-D3(BJ)'s unscaled harmonic vibrations. The entropy of modes under about 100 cm⁻¹ is damped by Grimme's formula. Only one conformer counts, so entropies and free energies of floppy molecules are rough. All the methods share these terms, and the spin–orbit shift.", "charges_and_bond_orders": "Intrinsic charges and spin populations come from the DFT code's own form of intrinsic atomic orbitals, and bond orders are Wiberg–Mayer indices in similar orbitals.", "spin_orbit_coupling": "Only degenerate radicals' first-order lowering is counted, from their PBE0 orbitals, or for a free atom from the DFT code's built-in PBE atom."}, "check_against_measurements": "On 36 measured main-group bond enthalpies (nearly all to H, halogens or alkyls, and none of them to Ga or In), ωB97M-V is off by a mean of 10 kJ/mol (3.1%), and passes the marks that were set beforehand. Its changes between like molecules are 18% off, and 40 of the 40 clear ones have the right sign. The other methods' mean errors are PBE0-D3(BJ) 4.7% on 39, r²SCAN-D4 5.4% on 39, ωB97M(2) 3.3%, CCSD(T) 3.3% on 38. Cases that the two ωB97M functionals were probably fitted to don't count for those.", "check_of_the_search": "Of 139 random reactions that were searched again, with 2.5 times the effort and other random starts, 0 of 263 species and 2 of 32 saddles came out over 4 kJ/mol lower. The largest fall in a barrier was 41 kJ/mol (13%). The reaction enthalpies moved by a mean of 0.1 kJ/mol (0.04%). That leaves out 1 whose repeat hadn't ended.", "products_less_reactants": {"enthalpy_at_298_K_kJ_per_mol": {"ωB97M-V": 468.2, "PBE0-D3(BJ)": 449.7, "r²SCAN-D4": 449.3, "ωB97M(2)": 464.6, "CCSD(T)": 458.7}, "agreement": "The 5 values agree on its sign. They span 19 kJ/mol, or 4% of ωB97M-V's.", "its_parts_kJ_per_mol": {"ωB97M-V electronic energy": 475.4, "spin–orbit shift": -3.7, "PBE0-D3(BJ) zero-point energy": -6.1, "heating to 298 K": 2.6}, "PBE0-D3(BJ)_entropy_at_298_K_J_per_mol_K": 151, "ωB97M-V_Gibbs_energy_at_1_bar_kJ_per_mol": {"298 K": 423, "500 K": 392, "700 K": 361}, "D3(BJ)_dispersion's_part_of_PBE0's_value_kJ_per_mol": 7.3}, "the_broken_bond_in_PBE0-D3(BJ)": {"ligand": "Cl", "distances_Å": {"Si–Cl": 2.018}, "bond_order": 0.93, "relaxed_force_constant_N_per_m": 315, "ligand's_intrinsic_charge_e": -0.27, "ligand's_Bader_charge_e": -0.73, "electronic_energy_to_part_the_unrelaxed_fragments_kJ_per_mol": 457, "their_relaxation_afterwards_kJ_per_mol": {"the rest": -1, "the ligand": 0}}, "ceilings_on_the_rate": {"method": "A rough ceiling, as no path was searched: the equilibrium constant, times the rate at which the two products would rejoin if every collision of hard spheres 5 Å across did so, and at most kT/h. A barrier to rejoining, a change of spin or the need to line up makes the real rate lower, perhaps by powers of ten. It's the forward rate alone, in the high-pressure limit, so a small molecule at a reactor's pressure can be far slower, and a surface far faster. The rates aren't checked against measurements, and an error of 10 kJ/mol changes one 8-fold at 300 °C. The methods share their entropies, whose error can be tenfold too, and isn't in the spread.", "200 °C": {"log10_of_the_rate_per_s": {"ωB97M-V": -33.9, "PBE0-D3(BJ)": -31.8, "r²SCAN-D4": -31.8, "ωB97M(2)": -33.5, "CCSD(T)": -32.8}, "spread_across_methods_in_powers_of_ten": 2.1, "in_ωB97M-V": {"set_by": "the products' parting", "ΔH_kJ_per_mol": 468, "log10_of_the_prefactor_of_exp(−ΔH/RT)_per_s": 17.8}}, "300 °C": {"log10_of_the_rate_per_s": {"ωB97M-V": -24.9, "PBE0-D3(BJ)": -23.2, "r²SCAN-D4": -23.2, "ωB97M(2)": -24.6, "CCSD(T)": -24.0}, "spread_across_methods_in_powers_of_ten": 1.7, "in_ωB97M-V": {"set_by": "the products' parting", "ΔH_kJ_per_mol": 468, "log10_of_the_prefactor_of_exp(−ΔH/RT)_per_s": 17.8}}, "400 °C": {"log10_of_the_rate_per_s": {"ωB97M-V": -18.6, "PBE0-D3(BJ)": -17.1, "r²SCAN-D4": -17.1, "ωB97M(2)": -18.3, "CCSD(T)": -17.8}, "spread_across_methods_in_powers_of_ten": 1.5, "in_ωB97M-V": {"set_by": "the products' parting", "ΔH_kJ_per_mol": 468, "log10_of_the_prefactor_of_exp(−ΔH/RT)_per_s": 17.8}}}, "species": [{"species": "Si(CF3)Cl3", "name": "trichloro(trifluoromethyl)silane", "formula": "CCl3F3Si", "spin": "singlet", "starts_relaxed": {"by the learned potential": 16, "by DFT, until clearly higher": 3}, "in_PBE0-D3(BJ)": {"bonds_to_the_centre": [{"ligand": "CF3", "count": 1, "distances_Å": {"Si–C": 1.93}, "bond_order": 0.74, "relaxed_force_constant_N_per_m": 262, "ligand's_intrinsic_charge_e": -0.27}, {"ligand": "Cl", "count": 3, "distances_Å": {"Si–Cl": 2.018}, "bond_order": 0.93, "relaxed_force_constant_N_per_m": 315, "ligand's_intrinsic_charge_e": -0.27}], "angles_degrees": {"C–Si–Cl": [108], "Cl–Si–Cl": [111]}, "centre's_charge_e": {"intrinsic": 1.09, "Bader": 2.91}, "dipole_moment_D": 1.21, "highest_filled_level_eV": -9.73, "orbital_gap_eV": 9.0, "zero_point_energy_kJ_per_mol": 52.7, "entropy_at_298_K_J_per_mol_K": 396, "strongest_harmonic_infrared_bands_[cm⁻¹,km/mol]": [[171, 7], [537, 100], [639, 342], [1152, 381], [1223, 169]], "atoms_Å": "Si 0.000 0.000 0.000; F -2.111 -0.243 1.698; C -1.108 0.611 1.458; F -0.400 0.732 2.589; F -1.649 1.807 1.190; Cl 1.472 1.354 -0.269; Cl 0.756 -1.800 0.510; Cl -1.164 -0.142 -1.642"}}, {"species": "Si(CF3)Cl2", "name": "dichloro(trifluoromethyl)silicon", "formula": "CCl2F3Si", "spin": "doublet", "⟨S²⟩_in_ωB97M-V": 0.752, "starts_relaxed": {"by the learned potential": 24, "by DFT, until clearly higher": 4}, "in_PBE0-D3(BJ)": {"bonds_to_the_centre": [{"ligand": "CF3", "count": 1, "distances_Å": {"Si–C": 1.954}, "bond_order": 0.78, "relaxed_force_constant_N_per_m": 225, "ligand's_intrinsic_charge_e": -0.25}, {"ligand": "Cl", "count": 2, "distances_Å": {"Si–Cl": 2.036}, "bond_order": 1.0, "relaxed_force_constant_N_per_m": 291, "ligand's_intrinsic_charge_e": -0.27}], "angles_degrees": {"C–Si–Cl": [107], "Cl–Si–Cl": [111]}, "centre's_charge_e": {"intrinsic": 0.79, "Bader": 2.14}, "centre's_intrinsic_spin_population": 0.76, "dipole_moment_D": 1.31, "highest_filled_level_eV": -7.33, "orbital_gap_eV": 3.63, "zero_point_energy_kJ_per_mol": 46.6, "entropy_at_298_K_J_per_mol_K": 383, "strongest_harmonic_infrared_bands_[cm⁻¹,km/mol]": [[526, 27], [543, 60], [612, 160], [1149, 427], [1182, 224]], "atoms_Å": "Si 0.000 0.000 0.000; F -0.101 0.058 2.757; C -0.005 -0.836 1.766; F 1.121 -1.537 1.960; F -1.036 -1.683 1.885; Cl -1.752 1.025 -0.164; Cl 1.603 1.254 -0.045"}}, {"species": "Cl", "name": "chlorine atom", "formula": "Cl", "smiles": "[Cl]", "spin": "doublet", "⟨S²⟩_in_ωB97M-V": 0.752}], "run_times": ["search over shapes, conformers and spins, with the learned potential OrbMol-v2, 2 runs (7 to 8 atoms): 26 to 45 s each on 4 vCPUs (AMD EPYC).", "PBE0-D3(BJ) relaxations and vibrations, in the DFT code, 3 runs (1 to 8 atoms): 5 to 433 s each on 4 vCPUs (AMD EPYC, Intel Xeon).", "single points in four functionals, with PBE0's charges and bond orders, in the DFT code, 3 runs (1 to 8 atoms): 7 to 94 s each on 4 vCPUs (AMD EPYC, Intel Xeon).", "CCSD(T) in a triple-zeta basis, and MP2 in a quadruple-zeta one, in the DFT code (8 atoms): 70 s on 16 vCPUs (AMD EPYC).", "CCSD(T) in a triple-zeta basis, and MP2 in a quadruple-zeta one, in the DFT code (7 atoms): 422 s on 8 vCPUs (AMD EPYC).", "CCSD(T) in a triple-zeta basis, and MP2 in a quadruple-zeta one, in the DFT code (1 atoms): 4 s on 4 vCPUs (AMD EPYC).", "PBE0-D3(BJ) single points of the two unrelaxed fragments, in the DFT code (7 atoms): 10 s on 4 vCPUs (AMD EPYC)."]}